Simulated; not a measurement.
{"formula": "Hf5In3", "space_group": "P4/mmm", "property": "optical response and colour of a metal", "method": {"name": "r²SCAN", "program": "dft", "known_error": "In our tests on 21 metals, its reflectance near 633 nm missed the measured one by 4 percentage points in the median, but by 19 to 28 in copper, TiN and AuAl₂, and in an earlier test by 38 in VN."}, "notes": ["The spectrum is that of independent particles, without local fields or spin–orbit coupling. The free electrons' damping isn't calculated, but taken as 0.1 eV. The transitions between bands are smeared by 0.1 eV, and their lifetimes, which would smooth peaks and dips, are left out.", "A reflectance is a flat surface's at normal incidence, and the colour is that of its mirror reflection in daylight. They and ε are means over polarisations. The film is free-standing and has that mean ε, and the sunlight is AM1.5G. The sphere is far smaller than the wavelength, and a value for a range is a mean over photon energy.", "The lowest plasmon is taken as the first energy at which ε₁ rises through zero with an ε₂ under 2, or under 5 if that zero is sharp. The strongest peak of energy loss can lie far higher. Over 8 eV ε₁ often grazes zero, so the plasmon can be many eV wide, and another zero could have counted. Its energy hasn't been tested against measurement."], "caution": "The crystal's structure or ground state is in some doubt; see the notes after the results.", "structure": {"cell": {"a": 3.114, "c": 18.023}, "sites": [["Hf", "1a", 0, 0, 0], ["Hf", "2g", 0, 0, 0.2503], ["Hf", "2h", 0.5, 0.5, 0.3701], ["In", "1b", 0, 0, 0.5], ["In", "2h", 0.5, 0.5, 0.1218]], "relaxed_in": "r²SCAN", "starting_structure": "a calculated one from the Alexandria database"}, "values": {"unscreened_plasma_energy_of_free_electrons_eV": 3.95, "least_unscreened_plasma_energy_over_polarisations_eV": 2.6, "polarisation_of_plasmon_and_onset": "across c", "lowest_plasmon_eV": 14.63, "interband_onset_eV": null, "reflectance_percent": {"450 nm": 49, "550 nm": 53, "633 nm": 53, "650 nm": 52}, "permittivity_at_633_nm": {"ε1": 6.2, "ε2": 24}, "interband_ε2": {"0.5 eV": 26, "0.75 eV": 23, "1 eV": 22, "1.25 eV": 25, "1.5 eV": 23, "2 eV": 23, "3 eV": 18, "5 eV": 12}, "colour_CIELAB": {"L*": 78, "a*": -1, "b*": 4, "C*": 4}, "sunlight_absorbed_by_an_opaque_piece_percent": 46, "daylight_through_a_10_nm_film_percent": 21, "width_of_hyperbolic_range_eV": 0.0, "absorption_of_a_small_sphere_in_water_um2_per_um3": {"400 to 700 nm": 12, "700 to 1350 nm": 5.1}, "mean_interband_ε2_from_800_to_2500_nm": 23}, "ground_state": {"method": "r²SCAN", "program": "dft", "energy_above_hull_meV_per_atom": 0, "magnetic_order": "none"}, "notes_on_the_results": {"notes": ["The free electrons' plasma energy is 3.95 eV (4.5 across c and 2.6 along c). The plasmon is given for light polarised across c, where the crystal conducts best. That polarisation's ε₁ first rises through zero at 0.96 eV, but with an ε₂ of 20 that is too damped to count as a plasmon. The lowest zero that is sharp, or has little loss, is the plasmon at 14.63 eV.", "For light polarised across c, the ε₂ of the transitions between bands is already over 1 at 0.3 eV, the lowest energy that is looked at, so no onset is given. A clear window, in which it stays under 1 just above the plasmon, is looked for only where the plasmon lies under 5 eV.", "At 633 nm, depending on the polarisation, it reflects 51% across c and 58% along c, a contrast of 7 points.", "The absorption of a small sphere of it in water has no strong, clear peak between 0.5 and 5 eV, but rises to 44 μm² per μm³ by 5 eV. The sphere's plasmon needs ε₁ near −3.5 and a small ε₂.", "From 3.21 eV to 4.71 eV, ε₁ is negative for one polarisation and positive for another, and that is the widest of several such stretches. But to count as hyperbolic it has to be larger in size than ε₂ in both, and no such range is 0.05 eV wide. Within that stretch it comes nearest at 4.57 eV, where ε is −2.3 + 13i across c and 2.4 + 14i along c.", "The remaining notes are on the crystal's structure and ground state.", "Learned potentials relaxed some other structures of this formula and put them higher, and DFT didn't calculate them, so one may still be lower."]}, "run_times": {"this_property": ["r²SCAN single point with independent-particle optics (8 atoms, 392 k-points, 161 bands, k·p interpolation between the k-points): 2.1 min on 4 vCPUs (AMD EPYC)."]}}